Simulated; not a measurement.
{"formula": "HfTiAu", "space_group": "P4/nmm", "property": "Bader charges", "method": {"name": "r²SCAN, with Bader's analysis of the density", "program": "our DFT code", "known_error": "In our tests on over 100 crystals, our DFT code's and VASP's mean charges of an element differed by 0.01 e in the median, and by about 0.3 e at most, in perchlorates, where our DFT code's match a calculation with all the electrons."}, "notes": ["A Bader charge is not an oxidation state: in a salt it's usually smaller, and in an alloy it also counts how the atoms share the space.", "Our own script averages the atoms' charges, and gives any maximum of the density on a bond between two like atoms of a non-metal or metalloid to those atoms.", "Electrons between the atoms, as in an electride, count as an atom's unless the density has a maximum there.", "The values leave out spin–orbit coupling."], "caution": "The crystal's structure or ground state is in some doubt; see the notes after the results.", "values": {"mean_charges_e": {"Hf": 0.78, "Ti": 0.42, "Au": -1.2}, "mean_basin_volumes_Å3": {"Hf": 18.4, "Ti": 14.9, "Au": 22.8}}, "structure": {"origin_choice": 2, "cell": {"a": 3.512, "c": 9.102}, "sites": [["Hf", "2c", 0.25, 0.25, 0.2423], ["Ti", "2c", 0.25, 0.25, 0.5639], ["Au", "2c", 0.25, 0.25, 0.9096]], "relaxed_in": "r²SCAN", "starting_structure": "a calculated one from the Alexandria database"}, "ground_state": {"method": "r²SCAN", "program": "our DFT code", "energy_above_hull_meV_per_atom": 75, "magnetic_order": "antiferromagnetic", "kind_of_order_is_decided_in_this_method": false}, "notes_on_the_results": {"notes": ["The remaining notes are on the crystal's structure and ground state.", "The magnetic order is undecided, since the lowest states are too close to rank with confidence. Only some starts reach its moments, and DFT often gives such a metal moments that the real one lacks, so this one's may not be real.", "In its magnetic order, a distortion strains the crystal by up to 0.3%, which is averaged out in the structure that is given."]}, "run_times": {"this_property": ["Our DFT code, r²SCAN single point with Bader charges (12 atoms, 384 k-points, spin-polarised): 75 s on 16 vCPUs (AMD EPYC)."]}}